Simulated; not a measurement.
{"formula": "Co5RhGa6", "space_group": "Cmmm", "property": "magnetic ground state among collinear orders", "method": {"name": "r²SCAN", "program": "dft", "known_error": "On metals of V to Ni other than oxides and halides in our tests, it told rightly whether a magnet has a net moment or is an antiferromagnet in 82 of 96, made strong magnets' net moments 14% too large on average, and gave moments to 13 of 22 that have no magnetic order. Its competing phases and elements may have used any of our builds. Put on one zero, their energies agreed within 0.13 meV per atom in nine of ten, but about one magnetic run in fifty ended in another state."}, "notes": ["The moments are spins alone, and a site's is that within a sphere whose radius is about 0.4 of its atom's shortest bond.", "A label such as Co1 counts that element's sites, in the structure's order.", "Moments that are too large can reverse the polarisation's sign, as they do in iron.", "r²SCAN puts the magnetic metals Cr, Fe and Co too low in energy beside many of their compounds, so one that has been made can seem unstable, most of all where that element is among its competing phases.", "In our tests r²SCAN made most magnetic metals' net moments too large, a few by over half. A weak moment can be several times too large, and even a large one may not be real."], "caution": "Some of these results are doubtful; see the notes after them.", "structure": {"cell": {"a": 4.11, "b": 12.326, "c": 5.699}, "sites": [["Co", "2a", 0, 0, 0], ["Co", "4i", 0, 0.3332, 0], ["Co", "4j", 0, 0.3337, 0.5], ["Rh", "2d", 0, 0, 0.5], ["Ga", "4l", 0, 0.5, 0.2403], ["Ga", "8n", 0, 0.1698, 0.2458]], "relaxed_in": "r²SCAN", "starting_structure": "a calculated one from the Alexandria database"}, "values": {"magnetic_order": "ferrimagnetic", "kind_of_order_is_decided_in_this_method": true, "net_moment_μB_per_formula_unit": 0.24, "magnetisation_T": 0.019, "site_moments_μB": {"Co1": 0.92, "Co2": 0.63, "Co3": -0.92, "Rh": -0.06}, "spin_polarisation_at_fermi_level_percent": -2, "list_of_orders": [{"order": "the ground state's order (spins opposed in all of the Co2–Co3 pairs at 2.85 Å, none of the Co2–Co2 pairs at 2.90 Å and none of the Co3–Co3 pairs at 2.91 Å)", "energy_meV_per_magnetic_atom": 0}, {"order": "spins opposed in none of the Co2–Co3 pairs at 2.85 Å, half of the Co2–Co2 pairs at 2.90 Å and half of the Co3–Co3 pairs at 2.91 Å", "energy_meV_per_magnetic_atom": 11.7}, {"order": "spins opposed in all of the Co2–Co3 pairs at 2.85 Å, half of the Co2–Co2 pairs at 2.90 Å and half of the Co3–Co3 pairs at 2.91 Å", "energy_meV_per_magnetic_atom": 15.7}]}, "ground_state": {"method": "r²SCAN", "program": "dft", "energy_above_hull_meV_per_atom": 10}, "notes_on_the_results": {"notes": ["By their coarse meshes of k-points, the list's energies can be several meV off.", "The polarisation is averaged over about 0.1 eV, and is negative since it favours the minority spin.", "Spins are opposed in all of the Co2–Co3 pairs at 2.85 Å and in none of the Co2–Co2 pairs at 2.90 Å.", "This is the lowest state found from 31 collinear starts. The list's distances and energies, per Co, are from rougher runs with fewer k-points, on the structure relaxed from parallel spins. Some spins of a parallel start turned over by themselves, so there is no relaxed parallel state to compare with. The list leaves out further states, from +25 up."]}}